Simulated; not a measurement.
{"formula": "Cu2MgCr4S8", "space_group": "R-3m", "property": "lattice thermal conductivity", "of": {"temperature_K": 300}, "method": {"name": "the phonons' Boltzmann equation with three-phonon, four-phonon and isotope scattering but none by spins, and wave-like tunnelling between branches, on forces from r²SCAN", "program": "The DFT code, phono3py 4.13 and FourPhonon 1.3, with our own scripts for the force constants", "known_error": "In our test of r²SCAN near 300 K on 44 crystals that are bonded in three dimensions, it lay typically 13% above single crystals' measured values and 50% above polycrystals', and one in ten was off by a factor of 2. None of those was a metal or a magnet, or held hydrogen."}, "notes": ["The crystal is taken as perfectly ordered, and any mixing of its elements on one kind of site, as in a solid solution, would usually lower the conductivity, and greatly if their masses differ widely.", "The conductivity is a mean over directions, for the perfect lattice as it is at 0 K, whether or not that survives to this temperature.", "The forces are those of the ferromagnetic state that was calculated, at 0 K. Heat that the spins carry is left out, and so is their scattering of phonons. That scattering would lower the lattice's part, above all where the spins are disordered. In our test at 300 K, MnF₂, MnO and MnTe, and NiO and Fe₂O₃ with a U, came out at 0.7 to 1.4 times their measured conductivities, but Cr₂O₃ at 3.4 times.", "The strongest bonds set the cubic forces' share, which says little of a loosely held atom.", "The carriers' medians are weighted by the heat that each mode carries, and that of the free path needn't be the product of the other two. These medians follow whichever modes still carry the heat, so more scattering can raise them.", "Branches are counted from the lowest at each wavevector.", "The phonons' mesh has 441 wavevectors, and a listed mode's share of the heat is that of all its equivalent wavevectors together. The modes nearest Γ also stand for the longer waves that the mesh misses, so their shares, and those of the lowest frequencies, depend on the mesh.", "Tunnelling between branches is in the conductivity, and is left out of the shares of the heat and of the medians.", "An element's sites are numbered in the order in which the structure lists them.", "The heat capacity and the diffusivity too are the vibrations' alone.", "Wavevectors q are in the reciprocal axes of the conventional cell.", "The remaining notes are on the crystal's structure and ground state.", "r²SCAN can choose the wrong magnetic order, or give one to a crystal that really has none."], "caution": "Some of these results are doubtful; see the notes after them.", "structure": {"cell": {"a": 6.999, "c": 17.822}, "sites": [["Cu", "6c", 0, 0, 0.1406], ["Mg", "3a", 0, 0, 0], ["Cr", "3b", 0, 0, 0.5], ["Cr", "9e", 0.5, 0, 0], ["S", "6c", 0, 0, 0.2635], ["S", "18h", 0.1576, 0.8424, 0.5852]], "relaxed_in": "r²SCAN", "starting_structure": "a calculated one from the Materials Project"}, "values": {"conductivity_W_per_m_K": 2.8, "conductivity_by_axis_W_per_m_K": {"a": 2.7, "b": 2.7, "c": 3.0}, "isotopically_pure_conductivity_W_per_m_K": 2.8, "conductivity_in_100_nm_grains_W_per_m_K": 2.0, "conductivity_by_axis_within_one_100_nm_grain_W_per_m_K": {"a": 2.1, "b": 2.1, "c": 1.9}, "frequency_below_which_heat_is_carried_in_100_nm_grains_cm-1": {"50%": 87, "90%": 210}, "percent_of_heat_by_the_lowest_three_branches_in_100_nm_grains": 49, "lattice_thermal_diffusivity_mm2_per_s": 1.3, "isochoric_heat_capacity_MJ_per_m3_K": 2.19, "heat_carriers": {"median_free_path_nm": 26, "median_speed_km_per_s": 3.3, "median_lifetime_ps": 6.7, "percent_of_heat_capacity_that_carries_half_the_heat": 0.44}, "frequency_below_which_heat_is_carried_cm-1": {"50%": 52, "90%": 179}, "percent_of_heat_by_frequency_cm-1": {"0 to 50": 48, "50 to 100": 21, "100 to 150": 17, "150 to 200": 6, "200 to 250": 3, "250 to 300": 3, "over 300": 2}, "percent_of_heat_by_branch": {"1": 18, "2": 27, "3": 18, "4": 0, "5": 5, "6": 4, "7 to 45": 28}, "modes_that_carry_the_most_heat": [{"branch": 3, "at": "q = (0, 0, 1/3)", "equivalent_wavevectors": 2, "frequency_cm-1": 45, "speed_km_per_s": 7.1, "lifetime_ps": 40, "percent_of_heat": 9.5}, {"branch": 2, "at": "q = (1/7, 0, 0)", "equivalent_wavevectors": 6, "frequency_cm-1": 28, "speed_km_per_s": 3.4, "lifetime_ps": 39, "percent_of_heat": 8.2}, {"branch": 2, "at": "q = (0, 1/7, 1/3)", "equivalent_wavevectors": 6, "frequency_cm-1": 39, "speed_km_per_s": 3.7, "lifetime_ps": 25, "percent_of_heat": 5.0}, {"branch": 3, "at": "q = (1/7, 0, 0)", "equivalent_wavevectors": 6, "frequency_cm-1": 48, "speed_km_per_s": 5.5, "lifetime_ps": 8.3, "percent_of_heat": 4.4}, {"branch": 1, "at": "q = (1/7, 0, 0)", "equivalent_wavevectors": 6, "frequency_cm-1": 27, "speed_km_per_s": 3.4, "lifetime_ps": 20, "percent_of_heat": 4.1}, {"branch": 2, "at": "q = (1/7, 0, 1/3)", "equivalent_wavevectors": 6, "frequency_cm-1": 40, "speed_km_per_s": 3.8, "lifetime_ps": 19, "percent_of_heat": 3.8}, {"branch": 1, "at": "q = (0, 1/7, 1/3)", "equivalent_wavevectors": 6, "frequency_cm-1": 35, "speed_km_per_s": 3.2, "lifetime_ps": 24, "percent_of_heat": 3.6}, {"branch": 1, "at": "q = (1/7, 0, 1/3)", "equivalent_wavevectors": 6, "frequency_cm-1": 35, "speed_km_per_s": 3.2, "lifetime_ps": 14, "percent_of_heat": 2.1}], "heat_capacity_weighted_anharmonic_linewidth_percent_of_frequency": 3.4, "cubic_forces_at_classical_thermal_displacements_percent_of_harmonic": 16, "four_phonon_percent_of_heat_carrying_phonons_scattering": 14, "tunnelling_percent_of_conductivity": 13}, "ground_state": {"method": "r²SCAN", "program": "dft", "energy_above_hull_meV_per_atom": 20, "magnetic_order": "ferromagnetic"}, "notes_on_the_results": {"notes": ["The force constants were fitted to the forces in 84 randomly displaced supercells, without the long-range forces of Born charges, which couldn't be calculated.", "The conductivity would be 15% higher without four-phonon scattering, and unchanged in the relaxation-time approximation.", "Our own correction for the longest sound waves, which phono3py's mesh samples poorly, gives 16% of the conductivity.", "The grains' walls are taken to scatter every phonon. The conductivity in grains includes 0.36 W/(m K) of tunnelling, which was calculated again with the walls' scattering added to the modes' widths. The values by axis within one grain include tunnelling.", "Tunnelling isn't calculated again for the mean values without four-phonon scattering and with one isotope of each element, but is held at 0.36 W/(m K).", "By the fitted force constants, the lowest optical mode at Γ is 82 cm⁻¹, moving the atoms mostly perpendicular to c, with 98% of its kinetic energy on Cu; and the lowest mode of the waves that double the cell, at q = (0, 0, 3/2), is 69 cm⁻¹, moving the atoms mostly perpendicular to c, with 62% of its kinetic energy on Cu, 22% on S (17% on S2) and 16% on Cr (16% on Cr2). A mode can be low because its atoms are heavy, so these shares needn't show which atom is held most loosely.", "A separate calculation of its harmonic spectrum, by frozen waves, found no imaginary mode at its own wavevectors.", "The remaining notes are on the crystal's structure and ground state.", "Learned potentials relaxed some other structures of this formula and put them higher, and DFT didn't calculate them, so one may still be lower.", "Without a U, the gap in r²SCAN of a compound with moments on an open d shell can be several times too narrow."]}, "run_times": {"this_property": ["Drawing of randomly displaced supercells: 2 s on 4 vCPUs (AMD EPYC).", "r²SCAN single point, 88 runs (spin-polarised): from 26 s (45 atoms, 24 k-points) to 2.8 min (75 atoms, 40 k-points) on 16 vCPUs, summing to 1.7 h.", "PBEsol+U single point, 13 runs (15 atoms, spin-polarised): from 7 s (3×3×3 k-mesh, light settings) to 33 s (50 k-points) on 4 vCPUs (AMD EPYC), summing to 4.0 min.", "PBEsol+U single point (15 atoms, 7×7×7 k-mesh, spin-polarised): 20 s on 16 vCPUs (AMD EPYC).", "PBEsol+U search for the lowest filling of the orbitals, 2 runs (15 atoms, 16 k-points, spin-polarised, light settings): 8 to 9 s each on 4 vCPUs (AMD EPYC).", "PBEsol+U relaxation, 2 runs (15 atoms, spin-polarised): 12 s (196 k-points, 2 steps) and 14 s (108 k-points, 5 steps) on 16 vCPUs (AMD EPYC).", "PBEsol+U single point with band energies, 2 runs (15 atoms, 7×7×7 k-mesh, spin-polarised): 17 s (bands at 19 k-points) and 35 s (bands at 66 k-points) on 16 vCPUs (AMD EPYC).", "phono3py and FourPhonon, phonon Boltzmann transport with three-phonon scattering and randomly sampled four-phonon processes, after a fit of force constants to given forces (15 atoms, 441 three-phonon q-points): 3.2 min on 16 vCPUs (AMD EPYC).", "Together these used 29 vCPU-hours."]}}